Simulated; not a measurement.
{"formula": "Sc2V4O9", "space_group": "P2/c", "property": "magnetic ground state among collinear orders", "method": {"name": "r²SCAN+U (U = 1 eV on V)", "program": "dft", "known_error": "On oxides and halides with a U in our tests, it told rightly whether a magnet has a net moment or is an antiferromagnet in 158 of 184, missed measured ordered moments by 0.3 μB on average, and gave an order to 10 of 11 that really have none. Its competing phases and elements may have used one too. Put on one zero, their energies agreed within 0.13 meV per atom in nine of ten, but about one magnetic run in fifty ended in another state."}, "notes": ["The moments are spins alone, and a site's is that within a sphere whose radius is about 0.4 of its atom's shortest bond.", "A label such as V1 counts that element's sites, in the structure's order.", "In our tests on oxides, the gap in r²SCAN with a U missed measured ones by 0.5 eV on average, and was about as often too wide as too narrow.", "With a U, an order of the d orbitals can distort a crystal far more than it really does."], "caution": "Some of these results are doubtful; see the notes after them.", "values": {"magnetic_order": "antiferromagnetic", "kind_of_order_is_decided_in_this_method": true, "net_moment_μB_per_formula_unit": 0.0, "site_moments_μB": {"V1": [1.49, -1.49], "V4": [1.48, -1.48], "V2": [1.51, -1.51], "V3": [1.51, -1.51]}, "list_of_orders": [{"order": "parallel spins", "energy_meV_per_magnetic_atom": 0}, {"order": "spins opposed in half of the V–V pairs at 2.84 Å, none at 3.01 Å, half at 3.79 Å, none at 5.96 Å and all at 5.98 Å", "energy_meV_per_magnetic_atom": 2.5}, {"order": "spins opposed in all of the V–V pairs at 2.84 Å, 1/3 at 3.01 Å, 2/3 at 3.79 Å, all at 5.96 Å and 1/3 at 5.98 Å", "energy_meV_per_magnetic_atom": 5.0}, {"order": "spins opposed in all of the V–V pairs at 2.84 Å, none at 3.01 Å, all at 3.79 Å, none at 5.96 Å and none at 5.98 Å", "energy_meV_per_magnetic_atom": 5.1}, {"order": "the ground state's order (spins opposed in none of the V–V pairs at 2.84 Å, 1/3 at 3.01 Å, 1/3 at 3.79 Å, 2/3 at 5.96 Å and 1/3 at 5.98 Å)", "energy_meV_per_magnetic_atom": 5.5}]}, "structure": {"cell": {"a": 8.897, "b": 5.155, "c": 16.529, "beta": 122.29}, "sites": [["Sc", "4g", 0.1063, 0.2486, 0.3553], ["Sc", "4g", 0.3924, 0.2433, 0.6449], ["V", "4g", 0.0667, 0.2545, 0.9857], ["V", "4g", 0.2337, 0.2461, 0.8147], ["V", "4g", 0.2696, 0.2568, 0.1856], ["V", "4g", 0.4326, 0.2577, 0.0156], ["O", "2e", 0, 0.9419, 0.25], ["O", "2f", 0.5, 0.435, 0.25], ["O", "4g", 0.022, 0.1009, 0.0824], ["O", "4g", 0.154, 0.407, 0.2496], ["O", "4g", 0.1589, 0.4402, 0.5832], ["O", "4g", 0.1862, 0.3856, 0.9193], ["O", "4g", 0.3137, 0.1106, 0.0835], ["O", "4g", 0.3431, 0.0496, 0.4197], ["O", "4g", 0.3452, 0.0936, 0.7521], ["O", "4g", 0.4835, 0.4138, 0.9164]], "relaxed_in": "r²SCAN+U (U = 1 eV on V)", "starting_structure": "a calculated one from the Alexandria database"}, "ground_state": {"method": "r²SCAN+U", "program": "dft", "energy_above_hull_meV_per_atom": 36}, "notes_on_the_results": {"notes": ["By their coarse meshes of k-points, the list's energies can be several meV off.", "The crystal's relaxation began in space group P-3c1 with 30 atoms in the primitive cell, and didn't keep that symmetry.", "Spins are parallel out to 2.81 Å, and opposed in all of the V4–V4 pairs at 2.93 Å and in all of the V1–V1 pairs at 2.94 Å. The spins form (010) layers 2.6 Å apart, two up and two down.", "This is the lowest state found from 19 collinear starts. The list's distances and energies, per V, are from rougher runs with fewer k-points, on the structure relaxed from parallel spins. With the two compared states relaxed and with the full k-points, this state lies 7.9 meV per V below parallel spins. The list leaves out further states, from +5.2 up.", "This order ends lower than in the list, after a relaxation that shifts atoms by up to 0.07 Å.", "The electrons with a U may settle in several states, and this is the lowest that a search found in this cell. The orbitals with a U have less symmetry than the starting structure, and the atoms were free to follow."]}}